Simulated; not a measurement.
{"formula": "HfRuIrGa", "space_group": "F-43m", "property": "plasma frequency and Fermi velocity", "method": {"name": "r²SCAN", "program": "The DFT code and BoltzTraP2 26.3.1", "known_error": "In our tests on 28 metals, its plasma frequencies missed the measured ones by 13% in the median and were mostly too high, most of all in the magnets Fe and FeSn, at 1.7 and 2.6 times the measured."}, "notes": ["BoltzTraP2 interpolated the bands from 1771 irreducible k-points. The sums over the Fermi surface are at 300 K, without spin–orbit coupling. The plasma frequency is Drude's, unscreened. All electrons are taken to have one mean free path λ, which isn't calculated. Correlations that make electrons heavier are left out."], "caution": "Some of these results are doubtful; see the notes after them.", "structure": {"cell": {"a": 6.254}, "sites": [["Hf", "4a", 0, 0, 0], ["Ru", "4c", 0.25, 0.25, 0.25], ["Ir", "4d", 0.75, 0.75, 0.75], ["Ga", "4b", 0.5, 0.5, 0.5]], "relaxed_in": "r²SCAN", "starting_structure": "a calculated one from the Open Quantum Materials Database"}, "values": {"plasma_frequency_eV": 1.11, "rms_fermi_velocity_1e5_m_per_s": 3.72, "resistivity_times_mean_free_path_1e-16_ohm_m2": 177}, "ground_state": {"method": "r²SCAN", "program": "dft", "energy_above_hull_meV_per_atom": 0, "magnetic_order": "none"}, "notes_on_the_results": {"notes": ["On their own k-mesh, these sums have 0.052 states per eV and atom at the Fermi level.", "In this method it has few carriers, whose number rests on a slight overlap of the bands, so these figures are only rough."]}, "run_times": {"this_property": ["r²SCAN single point with band energies, 8 runs (4 atoms, 9×9×9 k-mesh): from 7 s (bands at 56 k-points) to 25 s (bands at 680 k-points) on 4 vCPUs (AMD EPYC), summing to 2.0 min.", "r²SCAN single point with band energies (4 atoms, 9×9×9 k-mesh, bands at 1,771 k-points): 19 s on 16 vCPUs (AMD EPYC).", "BoltzTraP2, band interpolation and Boltzmann transport, 5 runs (4 atoms, 5 bands): from 7 s (286 irreducible k-points) to 43 s (1,771 irreducible k-points) on 4 vCPUs (AMD EPYC), summing to 79 s.", "Together these used 19 vCPU-minutes."]}}